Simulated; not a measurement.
{"material": "amorphous SiO₂/largely crystalline HfO₂ with an oxide layer of 75% Ti and 25% Lu", "family": "dipole layers between amorphous silica and largely crystalline hafnia", "design": {"dopant": "Ti", "codopant": "Lu", "share": 25}, "added_cations_1e14_per_cm2": {"Lu": 1.81, "Ti": 5.44}, "method": "Learned potentials made this structure. NEP89 quenched the two films, and PET-MAD relaxed them, and then, with every mass set to 25 u, melted the middle of the stack at 5000 K, held it at 3200 K for 4.5 ps, cooled it to 1400 K in 9 ps and then to 100 K, and relaxed it. r²SCAN at 500 eV (PAW, Γ point, dipole correction) then relaxed it for up to 12 steps, towards 0.12 eV/Å. Atoms tagged 0 stayed where the potentials put them, and those tagged 2 moved as one body. The undoped stacks' and crystalline oxides' values were calculated beforehand in the DFT code, with the same PAW files. A threshold shift is the vacuum step of a blank, which is the same stack with a layer of HfO₂, less this stack's.", "check_against_measurements": "This method missed its check: for six elements, differences between mean shifts were 0.32 V off, where 0.25 was allowed and predicting no change gives 0.44. That supports a large change's direction, and not its size. The other quantities are unchecked. No measured shift was compared for Lu. Measured with Ti alone, in other stacks: about +0.25 V for 1 nm of its oxide (Maeng et al., Applied Physics Letters 96, 082905, 2010).", "limits": "There is no silicon channel, gate metal or fixed charge, and the layer was put at the interface by hand. The potentials have no explicit long-range electrostatics. PET-MAD's energies favour large dipoles more than r²SCAN's do, so it probably exaggerates differences between layers. The slab's free faces can set its gap. The melt's height is fixed by an assumed volume for each oxide, which the added thickness mostly repeats.", "note": "This is one small glass. Its step scatters from glass to glass by 0.6 to 1.2 V, depending on the layer, so only the mean of many is a prediction. A state's shares are as the DFT code divides it among the atoms, and another division would give other shares.", "zero_of_the_shifts": "The blank only adds HfO₂ to HfO₂, which should shift nothing, yet its vacuum step lies 0.26 ± 0.05 V from that of the stack with no layer, for an unknown cause. So the zero of these shifts is unsure by about that much, and those from the blank were mostly more negative than the measured ones. This layer's mean shift is negative from the blank and positive from the stack with no layer, so the calculation doesn't show which way it moves a threshold.", "threshold_shift_of_all_cells_V": {"mean": -0.099, "standard_error": 0.064, "cells": 126, "mean_from_the_stack_with_no_layer": 0.167}, "r2SCAN": {"vacuum_step_hafnia_less_silica_eV": -1.369, "slab_gap_eV": 3.419, "highest_filled_state_shares": {"O": 0.89, "Si": 0.01, "Hf": 0.01, "Ti": 0.02, "Lu": 0.07}, "lowest_empty_state_shares": {"O": 0.2, "Si": 0.0, "Hf": 0.03, "Ti": 0.77, "Lu": 0.0}, "threshold_shift_V": 0.342, "largest_force_left_eV_per_angstrom": 0.096, "dopants": {"Lu": {"effective_coordination_number": 5.67, "oxygen_bond_angstrom": 2.222, "share_of_its_oxygens_on_Si": 0.1, "share_of_its_oxygens_on_Hf": 0.6}, "Ti": {"effective_coordination_number": 4.17, "oxygen_bond_angstrom": 1.873, "share_of_its_oxygens_on_Si": 0.22, "share_of_its_oxygens_on_Hf": 0.52}}, "Si_O_Si_bridges": 45, "oxygens_on_one_Si": 6, "O_O_bonds": 0}, "structure_from_the_learned_potentials": {"cell_angstrom": [10.5, 10.5, 29.0], "elements": "O Si O Si O O O O O O Si O Si O O O O Si O Si O O O Si O O Si O O O O Si Si Si O O Si O Si O O O O O O O Si Si Si O Si O Si Si O Si O O O O Si O Si Si O O O O O O Si O O Hf O O O O O O O Hf O O Hf O O Hf Hf Hf Hf O O O O O Hf O O O O O Hf O Hf Hf Hf O Hf O Hf Hf O O O Hf O Hf Hf O O O O Hf O O O O O O Hf O O Hf O O Hf O O Hf Hf O O O O Ti Lu O O Ti O Ti O Ti O O O Ti O O O Lu O O O O Ti", "tags": "10001100010110110101101110011001111100011100111000100111100001000000010011211212221112221112221121211221212112211211211221221222211222112112221111111111111111111111111", "positions_angstrom": [[1.175, 2.871, 10.46], [8.499, 0.38, 6.488], [6.005, 5.307, 8.08], [9.253, 5.872, 7.023], [7.584, 2.213, 11.878], [7.035, 3.94, 9.972], [2.183, 1.842, 8.268], [8.112, 10.235, 7.931], [0.698, 2.908, 6.348], [6.216, 9.064, 9.484], [9.8, 2.844, 7.195], [9.988, 5.987, 10.797], [0.98, 1.72, 9.356], [5.594, 0.103, 7.461], [3.072, 3.386, 12.189], [2.328, 10.476, 14.638], [1.512, 9.627, 7.937], [6.788, 8.688, 10.96], [10.091, 1.973, 8.532], [9.393, 7.236, 9.906], [4.459, 3.779, 9.959], [7.318, 10.379, 5.476], [6.709, 1.141, 9.629], [4.508, 3.186, 11.496], [7.106, 10.137, 11.671], [7.854, 5.862, 6.19], [1.434, 7.113, 6.173], [2.983, 8.218, 17.871], [2.521, 8.594, 9.951], [1.994, 0.681, 5.908], [9.397, 4.352, 7.561], [1.119, 0.129, 13.483], [1.202, 9.325, 10.666], [1.488, 2.992, 12.04], [9.709, 6.168, 13.643], [5.74, 7.999, 11.95], [5.011, 2.874, 6.273], [5.503, 6.865, 5.972], [4.252, 7.87, 5.98], [8.039, 7.705, 10.675], [0.988, 8.877, 16.302], [0.974, 0.343, 10.167], [9.069, 6.907, 8.286], [4.816, 9.271, 5.264], [10.448, 8.439, 10.138], [4.119, 8.019, 14.038], [7.188, 3.764, 11.59], [2.5, 8.381, 8.329], [2.096, 2.129, 6.664], [8.59, 2.023, 6.465], [5.648, 8.014, 13.59], [5.71, 4.23, 5.692], [5.738, 3.947, 8.956], [9.852, 5.302, 12.276], [8.308, 4.68, 12.284], [6.59, 1.106, 11.244], [0.534, 4.216, 12.527], [1.685, 7.072, 7.793], [0.053, 6.23, 6.055], [9.991, 10.393, 6.182], [1.025, 9.971, 6.407], [5.705, 4.035, 12.238], [6.66, 10.376, 8.643], [6.28, 5.552, 6.479], [3.852, 8.416, 7.447], [5.303, 1.534, 5.391], [3.381, 3.003, 6.238], [5.571, 2.79, 7.817], [1.128, 8.597, 5.578], [1.323, 9.484, 12.292], [5.718, 0.02, 5.838], [2.946, 6.941, 5.488], [4.686, 2.574, 19.583], [8.16, 9.244, 18.365], [6.42, 9.19, 21.916], [1.145, 2.607, 19.821], [9.85, 0.14, 18.03], [6.418, 3.944, 21.917], [1.156, 0.089, 20.0], [8.171, 3.618, 23.728], [8.17, 8.869, 23.729], [4.668, 5.058, 22.211], [3.388, 5.55, 17.875], [1.256, 7.826, 19.737], [9.921, 1.483, 19.602], [9.919, 9.192, 21.912], [1.177, 1.175, 23.676], [8.169, 10.306, 22.202], [8.212, 4.149, 18.527], [2.843, 1.544, 19.514], [6.435, 1.438, 19.556], [9.922, 1.217, 21.721], [4.671, 1.175, 23.675], [2.917, 3.945, 21.918], [7.477, 4.033, 15.028], [4.757, 9.44, 16.304], [4.671, 10.305, 22.203], [4.656, 0.094, 19.99], [1.168, 3.615, 23.736], [0.571, 1.473, 16.196], [4.622, 7.843, 19.849], [6.42, 6.468, 21.726], [2.919, 7.721, 23.307], [8.532, 6.451, 15.961], [2.919, 2.468, 23.303], [4.797, 4.149, 18.286], [9.92, 2.471, 23.304], [9.788, 5.456, 18.17], [1.144, 9.302, 18.288], [1.165, 8.868, 23.73], [1.169, 5.056, 22.21], [9.944, 6.76, 19.666], [8.189, 5.324, 20.147], [2.922, 1.222, 21.715], [6.421, 0.151, 17.982], [2.987, 6.678, 19.518], [4.665, 3.616, 23.731], [6.411, 6.751, 19.654], [2.951, 8.604, 15.563], [9.923, 3.94, 21.916], [8.162, 1.178, 23.673], [1.246, 5.272, 19.877], [1.176, 6.428, 23.679], [1.168, 10.308, 22.202], [8.188, 7.822, 19.898], [2.924, 6.471, 21.723], [2.918, 9.196, 21.921], [9.919, 6.467, 21.726], [8.171, 6.427, 23.681], [10.171, 10.463, 14.21], [4.72, 9.307, 18.367], [6.418, 1.218, 21.717], [4.671, 8.865, 23.729], [6.42, 7.719, 23.308], [6.41, 8.15, 18.151], [1.069, 4.787, 16.69], [9.92, 7.724, 23.305], [4.664, 5.309, 20.082], [2.782, 0.298, 17.871], [6.418, 2.47, 23.301], [8.171, 5.057, 22.208], [4.67, 6.425, 23.685], [5.53, 1.378, 15.301], [6.658, 2.836, 17.828], [1.204, 1.609, 12.809], [0.945, 4.04, 18.349], [0.112, 6.766, 16.195], [2.6, 2.891, 15.058], [2.683, 2.94, 17.851], [9.484, 0.403, 15.883], [8.211, 9.497, 16.3], [6.44, 2.834, 15.893], [9.904, 8.072, 18.07], [2.307, 1.566, 16.1], [6.501, 5.328, 18.222], [2.179, 6.773, 15.317], [5.048, 1.624, 11.541], [7.953, 5.751, 14.508], [8.135, 0.065, 20.016], [6.47, 6.694, 14.055], [4.947, 3.961, 16.246], [2.966, 4.858, 15.777], [6.389, 9.351, 14.217], [8.002, 1.41, 15.763], [9.888, 2.979, 18.134], [8.127, 2.609, 19.885], [6.428, 10.305, 15.734]]}, "structure_after_r2SCAN": {"cell_angstrom": [10.5, 10.5, 29.0], "elements": "O Si O Si O O O O O O Si O Si O O O O Si O Si O O O Si O O Si O O O O Si Si Si O O Si O Si O O O O O O O Si Si Si O Si O Si Si O Si O O O O Si O Si Si O O O O O O Si O O Hf O O O O O O O Hf O O Hf O O Hf Hf Hf Hf O O O O O Hf O O O O O Hf O Hf Hf Hf O Hf O Hf Hf O O O Hf O Hf Hf O O O O Hf O O O O O O Hf O O Hf O O Hf O O Hf Hf O O O O Ti Lu O O Ti O Ti O Ti O O O Ti O O O Lu O O O O Ti", "tags": "10001100010110110101101110011001111100011100111000100111100001000000010011211212221112221112221121211221212112211211211221221222211222112112221111111111111111111111111", "positions_angstrom": [[1.152, 2.906, 10.42], [8.499, 0.38, 6.488], [6.005, 5.307, 8.08], [9.253, 5.872, 7.023], [7.511, 2.141, 11.898], [7.032, 3.9, 9.968], [2.183, 1.842, 8.268], [8.112, 10.235, 7.931], [0.698, 2.908, 6.348], [6.225, 9.019, 9.403], [9.8, 2.844, 7.195], [9.958, 5.989, 10.818], [0.977, 1.726, 9.344], [5.594, 0.103, 7.461], [3.028, 3.385, 12.156], [2.19, 10.381, 14.446], [1.512, 9.627, 7.937], [6.734, 8.622, 10.885], [10.091, 1.973, 8.532], [9.386, 7.231, 9.893], [4.449, 3.792, 9.945], [7.318, 10.379, 5.476], [6.674, 1.119, 9.646], [4.462, 3.17, 11.466], [6.95, 10.058, 11.653], [7.854, 5.862, 6.19], [1.434, 7.113, 6.173], [2.781, 7.998, 17.506], [2.538, 8.59, 9.938], [1.994, 0.681, 5.908], [9.397, 4.352, 7.561], [0.993, 0.072, 13.313], [1.189, 9.308, 10.584], [1.447, 2.977, 12.005], [9.614, 6.113, 13.647], [5.659, 7.8, 11.728], [5.011, 2.874, 6.273], [5.503, 6.865, 5.972], [4.252, 7.87, 5.98], [8.055, 7.721, 10.672], [0.779, 8.688, 15.934], [0.97, 0.339, 10.134], [9.069, 6.907, 8.286], [4.816, 9.271, 5.264], [10.453, 8.424, 10.036], [3.894, 7.886, 13.683], [7.154, 3.693, 11.579], [2.5, 8.381, 8.329], [2.096, 2.129, 6.664], [8.59, 2.023, 6.465], [5.446, 7.799, 13.351], [5.71, 4.23, 5.692], [5.738, 3.947, 8.956], [9.808, 5.265, 12.27], [8.273, 4.621, 12.268], [6.499, 1.048, 11.251], [0.496, 4.193, 12.533], [1.685, 7.072, 7.793], [0.053, 6.23, 6.055], [9.991, 10.393, 6.182], [1.025, 9.971, 6.407], [5.676, 3.982, 12.225], [6.66, 10.376, 8.643], [6.28, 5.552, 6.479], [3.852, 8.416, 7.447], [5.303, 1.534, 5.391], [3.381, 3.003, 6.238], [5.571, 2.79, 7.817], [1.128, 8.597, 5.578], [1.272, 9.398, 12.198], [5.718, 0.02, 5.838], [2.946, 6.941, 5.488], [4.494, 2.326, 19.248], [7.98, 8.988, 18.002], [6.226, 8.924, 21.527], [0.944, 2.368, 19.429], [9.666, -0.082, 17.672], [6.224, 3.677, 21.528], [0.961, -0.157, 19.632], [7.977, 3.351, 23.339], [7.976, 8.602, 23.34], [4.474, 4.791, 21.822], [3.224, 5.342, 17.484], [1.068, 7.576, 19.371], [9.722, 1.256, 19.23], [9.725, 8.925, 21.524], [0.983, 0.908, 23.287], [7.975, 10.04, 21.814], [7.997, 3.904, 18.118], [2.658, 1.31, 19.167], [6.238, 1.19, 19.189], [9.728, 0.95, 21.333], [4.477, 0.908, 23.286], [2.722, 3.678, 21.529], [7.442, 3.919, 14.997], [4.562, 9.236, 15.968], [4.476, 10.039, 21.815], [4.467, -0.16, 19.622], [0.973, 3.349, 23.347], [0.405, 1.321, 15.924], [4.428, 7.588, 19.474], [6.225, 6.201, 21.337], [2.725, 7.455, 22.918], [8.25, 6.414, 15.804], [2.724, 2.202, 22.914], [4.581, 3.893, 17.93], [9.726, 2.204, 22.915], [9.593, 5.199, 17.783], [0.955, 9.069, 17.939], [0.971, 8.602, 23.341], [0.975, 4.789, 21.821], [9.753, 6.501, 19.279], [7.998, 5.059, 19.75], [2.728, 0.955, 21.327], [6.228, -0.09, 17.606], [2.794, 6.437, 19.135], [4.471, 3.349, 23.342], [6.22, 6.497, 19.266], [2.753, 8.442, 15.229], [9.728, 3.674, 21.528], [7.968, 0.912, 23.284], [1.051, 5.022, 19.483], [0.981, 6.161, 23.291], [0.974, 10.041, 21.814], [7.998, 7.56, 19.52], [2.73, 6.205, 21.334], [2.724, 8.929, 21.532], [9.725, 6.2, 21.337], [7.977, 6.16, 23.292], [10.004, 10.373, 13.922], [4.534, 9.059, 18.011], [6.223, 0.951, 21.328], [4.476, 8.598, 23.34], [6.226, 7.452, 22.919], [6.224, 7.913, 17.784], [0.907, 4.588, 16.314], [9.726, 7.457, 22.916], [4.458, 5.049, 19.698], [2.598, 0.079, 17.53], [6.223, 2.203, 22.912], [7.977, 4.79, 21.819], [4.475, 6.158, 23.296], [5.392, 1.166, 14.921], [6.402, 2.578, 17.485], [1.107, 1.555, 12.662], [0.716, 3.817, 17.956], [-0.078, 6.586, 15.776], [2.435, 2.713, 14.758], [2.54, 2.728, 17.52], [9.309, 0.252, 15.598], [8.041, 9.327, 15.958], [6.257, 2.636, 15.568], [9.73, 7.85, 17.725], [2.141, 1.421, 15.855], [6.291, 5.082, 17.844], [2.003, 6.605, 14.965], [4.965, 1.599, 11.51], [7.73, 5.638, 14.388], [7.94, -0.188, 19.636], [6.172, 6.448, 13.886], [4.775, 3.744, 15.868], [2.811, 4.694, 15.395], [6.238, 9.091, 13.974], [7.844, 1.264, 15.471], [9.679, 2.74, 17.761], [7.919, 2.366, 19.492], [6.251, 10.106, 15.446]]}, "run_times": ["melt and quench of 2 cells with the learned potential PET-MAD, 64 runs (167 atoms): 2,076 to 5,847 s each on 4 vCPUs (AMD EPYC, Intel Xeon).", "r²SCAN relaxation, 128 runs (167 atoms): 122 to 1,165 s each on 16 vCPUs (AMD EPYC, Intel Xeon).", "HSE06 single point, 4 runs (167 atoms): 754 to 1,381 s each on 16 vCPUs (Intel Xeon)."]}